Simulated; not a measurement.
{"formula": "Ca3Cu2Ge3", "space_group": "Cmcm", "property": "plasma frequency and Fermi velocity", "method": {"name": "r²SCAN", "program": "The DFT code and BoltzTraP2 26.3.1", "known_error": "In our tests on 28 metals, its plasma frequencies missed the measured ones by 13% in the median and were mostly too high, most of all in the magnets Fe and FeSn, at 1.7 and 2.6 times the measured."}, "notes": ["BoltzTraP2 interpolated the bands from 303 irreducible k-points. The sums over the Fermi surface are at 300 K, without spin–orbit coupling. The plasma frequency is Drude's, unscreened. All electrons are taken to have one mean free path λ, which isn't calculated. Correlations that make electrons heavier are left out."], "values": {"plasma_frequency_eV": 3.29, "rms_fermi_velocity_1e5_m_per_s": 4.81, "resistivity_times_mean_free_path_1e-16_ohm_m2": 22.8, "lowest_plasma_frequency_eV": 2.47, "highest_plasma_frequency_eV": 4.25, "resistivity_times_mean_free_path_along_best_axis_1e-16_ohm_m2": 14.0, "resistivity_times_mean_free_path_along_worst_axis_1e-16_ohm_m2": 39.9}, "structure": {"cell": {"a": 4.313, "b": 10.466, "c": 14.434}, "sites": [["Ca", "4c", 0, 0.1211, 0.25], ["Ca", "8f", 0, 0.4045, 0.11], ["Cu", "8f", 0, 0.2985, 0.5958], ["Ge", "4c", 0, 0.8212, 0.25], ["Ge", "8f", 0, 0.1141, 0.0373]], "relaxed_in": "r²SCAN", "starting_structure": "a calculated one from the Alexandria database"}, "ground_state": {"method": "r²SCAN", "program": "dft", "energy_above_hull_meV_per_atom": 21, "magnetic_order": "none"}, "notes_on_the_results": {"notes": ["The plasma frequency is 4.25 eV along a, 2.88 along b and 2.47 along c, with a root mean square of 3.29. On their own k-mesh, these sums have 0.36 states per eV and atom at the Fermi level.", "The resistivity times λ is 14.0 × 10⁻¹⁶ Ω m² along a, 28.7 along b and 39.9 along c, with a harmonic mean of 22.8."]}, "run_times": {"this_property": ["r²SCAN single point with band energies, 5 runs (16 atoms, 180 k-points): from 22 s (bands at 60 k-points) to 57 s (bands at 320 k-points) on 16 vCPUs (AMD EPYC), summing to 3.6 min.", "BoltzTraP2, band interpolation and Boltzmann transport, 3 runs (16 atoms, 8 bands): from 4 s (60 irreducible k-points) to 5 s (303 irreducible k-points) on 4 vCPUs (AMD EPYC), summing to 13 s.", "Together these used 58 vCPU-minutes."]}}